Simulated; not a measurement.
{"formula": "Nb(S2)(P2S6)", "space_group": "Cmce", "property": "lattice thermal conductivity", "of": {"temperature_K": 600}, "method": {"name": "the phonons' Boltzmann equation with three-phonon, four-phonon and isotope scattering, and wave-like tunnelling between branches, on forces from r²SCAN+rVV10", "program": "The DFT code, phono3py 4.13 and FourPhonon 1.3, with our own scripts for the force constants", "known_error": "Our test against measurement left out runs that failed such a check."}, "notes": ["An element's sites are numbered in the order in which the structure lists them.", "Wavevectors q are in the reciprocal axes of the conventional cell.", "The remaining notes are on the crystal's structure and ground state.", "A real form can lie above another if it is made at high pressure or temperature. DFT can also misrank two forms, as r²SCAN puts rutile above anatase, and hcp Co above bcc.", "The gap in r²SCAN+rVV10 is typically 20 to 30% too narrow, by our tests."], "caution": "Some of these results are doubtful; see the notes after them.", "values": {"conductivity_W_per_m_K": null}, "structure": {"cell": {"a": 20.206, "b": 11.619, "c": 9.576}, "sites": [["Nb", "8d", 0.0705, 0, 0], ["P", "16g", 0.1889, 0.1862, 0.0162], ["S", "8f", 0, 0.014, 0.7845], ["S", "8f", 0, 0.143, 0.1253], ["S", "16g", 0.113, 0.1896, 0.8822], ["S", "16g", 0.1668, 0.0754, 0.1673], ["S", "16g", 0.2178, 0.1476, 0.5778]], "relaxed_in": "r²SCAN+rVV10", "starting_structure": "a measured one from the Crystallography Open Database"}, "ground_state": {"method": "r²SCAN+rVV10", "program": "dft", "energy_above_hull_meV_per_atom": 10, "magnetic_order": "none"}, "notes_on_the_results": {"notes": ["The conductivity isn't settled, since much of the heat would pass by tunnelling between modes, which this method overestimates in a crystal of weakly bound layers, chains or molecules.", "The solution itself came to 1.07 W/(m K), as a mean over directions. That and the figures below may be far off, and count as no values. The force constants were fitted to the forces in 36 randomly displaced supercells, with Born charges found by perturbation theory with r²SCAN.", "By direction, the solution came to 1.91 W/(m K) along a, 0.98 along b and 0.32 along c. The lowest isn't settled, since much of it is tunnelling between modes, which this method overestimates across weakly bound layers or chains.", "The heat capacity is 1.54 MJ/(m³ K). In displacements as large as classical thermal motion's, the cubic forces are 21% of the harmonic ones. The strongest bonds set that figure, which says little of a loosely held atom. Over all the modes, most of which carry little heat, the phonons' widths are on average 3.5% of their frequencies, and would be 2.0% without four-phonon scattering. Four-phonon collisions make 24% of the scattering of those that carry the heat.", "Half of the heat is carried by phonons below 38 cm⁻¹, and nine tenths below 143, in a spectrum that reaches 637 and whose widest gap runs from 433 to 537. Half is carried by free paths of over 11 nm, in modes that hold 0.87% of the heat capacity. Half is carried by phonons that are faster than 2.4 km/s, and half by those that live longer than 4.5 ps. These medians follow whichever modes still carry the heat, so more scattering can raise them.", "By frequency, in steps of 25 cm⁻¹ from zero, the shares of the heat are 17, 49, 14, 5, 3, 3, 2, 1 and 2%, with 3% above 225. By branch, counted from the lowest at each wavevector, the first 6 carry 11, 9, 5, 24, 6 and 7%, and the other 126 together 39%.", "These are the 8 modes with the largest shares of the heat on this mesh of 90 wavevectors, each with its number of equivalent wavevectors, its frequency, speed and lifetime, and their joint share: branch 4 at q = (1/3, 0, 0), ×2, 31 cm⁻¹, 5.6 km/s, 31 ps, 12.2%; branch 4 at q = (1/3, 0, 1/5), ×4, 34 cm⁻¹, 4.2 km/s, 7.6 ps, 4.1%; branch 4 at q = (0, 1/3, 0), ×2, 32 cm⁻¹, 3.1 km/s, 14 ps, 3.7%; branch 2 at q = (1/3, 0, 1/5), ×4, 20 cm⁻¹, 2.4 km/s, 15 ps, 2.4%; branch 2 at q = (1/3, 0, 0), ×2, 18 cm⁻¹, 2.6 km/s, 27 ps, 2.4%; branch 6 at q = (1/3, 0, 2/5), ×4, 40 cm⁻¹, 4.0 km/s, 5.4 ps, 2.3%; branch 6 at q = (2/3, 1/3, 1/5), ×8, 42 cm⁻¹, 3.0 km/s, 4.4 ps, 1.8%; branch 10 at q = (2/3, 0, 0), ×2, 61 cm⁻¹, 4.9 km/s, 4.6 ps, 1.4%. The modes nearest Γ also stand for the longer waves that the mesh misses, so their shares, and those of the lowest frequencies, depend on the mesh. The four-phonon rates are sampled at random, so the lifetime and share of a mode that is scattered mostly that way can be far off.", "It would be 29% higher without four-phonon scattering, the same with one isotope of each element, and the same by relaxation times, which treat every collision as resisting the flow. Tunnelling between modes gives 28% of it, or 0.30 W/(m K), which is left out of the shares of the heat above. Our own correction for the longest sound waves, which phono3py's mesh samples poorly, gives 8% of the conductivity. In grains of 100 nm, whose walls scatter every phonon, it is 0.92 W/(m K), or 86% as much. That includes 0.30 W/(m K) of tunnelling, which was calculated again with the walls' scattering added to the modes' widths. Of the heat in those grains, tunnelling aside, half is carried below 41 cm⁻¹ and nine tenths below 157, and the lowest three branches carry 24%. Tunnelling isn't calculated again for the mean values without four-phonon scattering and with one isotope of each element, but is held at 0.30 W/(m K).", "By the fitted force constants, the lowest optical mode at Γ is 26 cm⁻¹, with 76% of its kinetic energy on S (25% on S5 and 20% on S3), 12% on Nb and 12% on P; and the lowest mode of the waves that double the cell, at the zone-boundary point q = (1, 0, 0), is 18 cm⁻¹, with 73% of its kinetic energy on S (38% on S5 and 18% on S4) and 22% on P. Under 40 cm⁻¹ the fit can be off by tens of cm⁻¹, and can hide a weak instability. A mode can be low because its atoms are heavy, so these shares needn't show which atom is held most loosely.", "In its harmonic spectrum, by frozen waves, a mode at Γ or on the zone's boundary is too soft, beside the calculation's noise, to be sure of its frequency or that it's real.", "The remaining notes are on the crystal's structure and ground state.", "The crystal lies 10 meV per atom above another structure of this formula, a measured one (COD 1536801) in space group P-4n2."]}, "run_times": {"this_property": ["Drawing of randomly displaced supercells: 3 s on 4 vCPUs (AMD EPYC).", "r²SCAN+rVV10 single point, 40 runs: from 19 s (132 atoms, 2 k-points) to 1.7 min (220 atoms, 4 k-points) on 16 vCPUs (AMD EPYC), summing to 30 min.", "r²SCAN DFPT permittivity and Born charges with their ground state (44 atoms, 16 k-points, further k-points of its own for the field's response): 50 s on 16 vCPUs (AMD EPYC).", "phono3py and FourPhonon, phonon Boltzmann transport with three-phonon scattering and randomly sampled four-phonon processes, after a fit of force constants to given forces (44 atoms, 90 three-phonon q-points): 9.2 min on 16 vCPUs (Intel Xeon).", "Together these used 11 vCPU-hours."]}}